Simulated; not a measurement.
{"formula": "Mo3Sb7", "space_group": "Im-3m", "property": "relaxed structure and ground state", "method": {"name": "PBEsol", "program": "dft", "in_general": "The crystal is relaxed with density functional theory in a plane-wave PAW code, using PBEsol, a GGA functional, with spin. DFT starts from a learned potential's guess (PET-MAD or PET-OMat) where that lies near the starting structure, and from the starting structure too where the guess goes far. A few collinear magnetic orders are tried wherever a moment survives, and the relaxation keeps the starting symmetry unless such an order lowers it. All this is at 0 K, for perfectly ordered crystals, without zero-point energy, spin–orbit coupling, a Hubbard U or long-range dispersion forces."}, "structure": {"cell": {"a": 9.538}, "sites": [["Mo", "12e", 0.3424, 0, 0], ["Sb", "12d", 0.25, 0, 0.5], ["Sb", "16f", 0.1612, 0.1612, 0.1612]], "relaxed_in": "PBEsol", "starting_structure": "a calculated one from the Alexandria database", "before_relaxation": {"space_group": "Im-3m", "cell": {"a": 9.648}, "sites": [["Mo", "12e", 0.3409, 0, 0], ["Sb", "12d", 0.25, 0, 0.5], ["Sb", "16f", 0.1603, 0.1603, 0.1603]]}}, "values": {"volume_Å3_per_atom": 21.69, "density_g_per_cm3": 8.73, "formation_energy_eV_per_atom": -0.059, "band_gap_eV": 0.0, "magnetic_order": "none"}, "notes_on_the_results": {"notes": ["Relaxed Mo₃Sb₇: space group Im-3m, 20 atoms in the primitive cell, 21.69 Å³ per atom, 8.73 g/cm³", "Neighbours: Mo has 8 Sb (4 at 2.78 and 4 at 2.82 Å) and 1 Mo at 3.01 Å. Sb1 has 4 Mo at 2.82 Å and 4 Sb at 3.37 Å. Sb2 has 3 Mo at 2.78 Å and 4 Sb (1 at 2.93 and 3 at 3.08 Å).", "Formation energy: −0.059 eV per atom, from bcc Mo (space group Im-3m) and rhombohedral Sb (space group R-3m).", "Magnetism: no moments. No lower state came from starting with parallel or opposed spins.", "Band gap (PBEsol): none, so it is a metal. The density of states at the Fermi level, averaged over about 0.1 eV, is 0.94 per eV per atom."]}, "run_times": {"this_calculation": ["The learned potential PET-MAD, first guess at the structure, which DFT may not use (20 atoms): 14 s on 4 vCPUs (AMD EPYC).", "PBEsol single point, 8 runs (20 atoms): from 11 s (5×5×5 k-mesh, light settings) to 24 s (5×5×5 k-mesh, spin-polarised, light settings) on 4 vCPUs (AMD EPYC), summing to 2.0 min.", "PBEsol single point, 4 runs (spin-polarised, light settings): from 11 s to 33 s (both of those: 40 atoms, 54 k-points) on 16 vCPUs, summing to 79 s.", "PBEsol relaxation (20 atoms, 5×5×5 k-mesh, 6 steps): 17 s on 16 vCPUs (Intel Xeon).", "PBEsol single point with band energies (20 atoms, 5×5×5 k-mesh, bands at 29 k-points): 17 s on 4 vCPUs (AMD EPYC).", "Together these used 36 vCPU-minutes."]}}